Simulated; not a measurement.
{"formula": "Y12Co5Ga", "space_group": "Immm", "property": "relaxed structure and formation energy", "method": {"name": "r²SCAN", "program": "dft", "known_error": "On magnetic metals in our tests, it missed measured formation enthalpies by 0.08 eV per atom and volumes by 2% on average. Its competing phases and elements may have used any of our builds. Put on one zero, their energies agreed within 0.13 meV per atom in nine of ten, but about one magnetic run in fifty ended in another state."}, "notes": ["A learned potential took the relaxation's first steps, and DFT finished it. No distortion of lower symmetry was looked for, except any that an order of spins or orbitals brings, so the crystal may be unstable against one.", "The hull is built from a list of measured and predicted phases of these elements, in the same method. Most of those were relaxed by a learned potential and then loosely by DFT, which in a few left the potential's cell as it was.", "In our tests the cohesive energies of 22 transition metals missed by 0.4 eV per atom on average, and a compound carries its elements' errors in proportion.", "The states at the Fermi level are averaged over about 0.1 eV.", "A label such as Y1 counts that element's sites, in the structure's order.", "The formation energy is relative to hcp Y (ferromagnetic in r²SCAN, unlike the real metal; the moments lower that metal by about 40 meV per Y atom), ferromagnetic fcc Co (lower in r²SCAN than its usual form) and α-Ga.", "Our list of phases has no other structure of this formula, so none was compared.", "r²SCAN puts the magnetic metals Cr, Fe and Co too low in energy beside many of their compounds, so one that has been made can seem unstable, most of all where that element is among its competing phases. In our tests, the formation energies of CoSb, Co₂P, Zr₂Co, HfCo₂, FeGe, FeSi and Cr₃Si lay about 0.1 to 0.2 eV per atom above measured ones, but those of Pt's alloys with Cr or Fe (CrPt₃, FePt, FePt₃ and Fe₃Pt) lay about as far below.", "r²SCAN can give a metal moments that are too large, or that the real one lacks, and can choose the wrong order."], "values": {"formation_energy_eV_per_atom": -0.149, "energy_above_hull_meV_per_atom": 8, "cohesive_energy_eV_per_atom": 4.37, "band_gap_eV": 0.0, "states_at_fermi_level_per_eV_per_atom": 0.63, "unenhanced_sommerfeld_coefficient_mJ_per_K2_per_mol_of_atoms": 1.48, "density_g_per_cm3": 5.4, "volume_Å3_per_atom": 24.46, "magnetic_order": "antiferromagnetic", "kind_of_order_is_decided_in_this_method": true, "net_moment_μB_per_formula_unit": 0.0, "dimensions_of_bonding": 3, "is_polar": false, "nearest_neighbours_Å": {"Co–Co": 2.15, "Y–Co": 2.8, "Y–Ga": 3.32}, "neighbours": {"Y1": "3 Co (1 at 2.80, 1 at 2.85 and 1 at 3.35 Å, the nearest two 80° apart), 1 Ga at 3.32 Å and 9 Y at 3.45 to 3.71 Å", "Y2": "3 Co (1 at 2.80 and 2 at 2.84 Å), 1 Ga at 3.33 Å and 9 Y at 3.49 to 3.60 Å", "Y3": "4 Co (2 at 2.87, 1 at 3.19 and 1 at 3.28 Å), 9 Y at 3.45 to 3.61 Å and 1 Ga at 3.64 Å", "Co1": "8 Y (4 at 2.85 and 4 at 3.19 Å)", "Co2 and Co3": "1 Co at 2.15 to 2.26 Å and 8 Y (6 at 2.80 to 2.87 and 2 at 3.28 to 3.35 Å)", "Ga": "12 Y (4 at 3.32, 4 at 3.33 and 4 at 3.64 Å) [icosahedron]"}, "lowest_mixture_of_other_formulas": [{"formula": "YCo", "space_group": "R-3m", "share_of_atoms": 0.518, "formation_energy_eV_per_atom": -0.116, "structure_is_from": "the Materials Project"}, {"formula": "Y", "share_of_atoms": 0.259}, {"formula": "Y8CoGa3", "space_group": "P6_3mc", "share_of_atoms": 0.222, "formation_energy_eV_per_atom": -0.436, "structure_is_by_analogy": true}], "energy_above_that_mixture_meV_per_atom": 8}, "structure": {"cell": {"a": 9.407, "b": 9.515, "c": 9.836}, "sites": [["Y", "8l", 0, 0.1951, 0.2201], ["Y", "8m", 0.2981, 0, 0.3182], ["Y", "8n", 0.285, 0.1819, 0], ["Co", "2a", 0, 0, 0], ["Co", "4g", 0, 0.3813, 0], ["Co", "4j", 0.5, 0, 0.1094], ["Ga", "2c", 0.5, 0.5, 0]], "relaxed_in": "r²SCAN", "before_relaxation": {"source": "a calculated one from the Alexandria database", "space_group": "Immm", "cell": {"a": 9.414, "b": 9.416, "c": 9.816}, "sites": [["Y", "8l", 0, 0.1918, 0.2137], ["Y", "8m", 0.3022, 0, 0.3158], ["Y", "8n", 0.2906, 0.1862, 0], ["Co", "2a", 0, 0, 0], ["Co", "4g", 0, 0.3788, 0], ["Co", "4j", 0.5, 0, 0.1122], ["Ga", "2c", 0.5, 0.5, 0]]}}, "notes_on_the_results": {"notes": ["The relaxed crystal is itself among the listed phases, one from Alexandria."]}, "run_times": {"relaxation_and_ground_state": ["The learned potential PET-OMat, first guess at the structure, which DFT may not use (18 atoms): 8 s on 4 vCPUs (Intel Xeon).", "r²SCAN single point, 2 runs (18 atoms): 18 s (72 k-points, light settings) and 30 s (3×3×3 k-mesh, spin-polarised) on 4 vCPUs (AMD EPYC).", "r²SCAN single point, 22 runs (spin-polarised): from 14 s (18 atoms, 72 k-points, light settings) to 56 s (36 atoms, 108 k-points) on 16 vCPUs, summing to 11 min.", "r²SCAN relaxation, 2 runs (spin-polarised, 5 steps): 51 s (18 atoms, 96 k-points) and 63 s (36 atoms, 54 k-points) on 16 vCPUs (AMD EPYC).", "r²SCAN single point, 5 runs (36 atoms, 48 k-points, spin-polarised, light settings): 81 s to 2.6 min each on 16 vCPUs (AMD EPYC), summing to 9.3 min.", "r²SCAN single point with band energies (36 atoms, 108 k-points, bands at 84 k-points, spin-polarised): 1.7 min on 16 vCPUs (AMD EPYC).", "Together these used 6.4 vCPU-hours."]}}